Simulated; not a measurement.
{"formula": "Ga8BiAs7", "space_group": "F-43m", "property": "core-level shift in X-ray photoemission", "of": {"line": "As 3d", "reference": "arsenic, in space group 166"}, "method": {"name": "r²SCAN without spin–orbit coupling, with a core electron taken out of one atom in a supercell of 64 atoms, and the valence electrons relaxed (ΔSCF). Our own script subtracts the reference crystal's result", "program": "VASP 6.6.1, with our DFT code and pydefect 0.10.1 for a charged supercell's images", "known_error": "In our tests on 31 lines of mostly covalent crystals with a gap and no oxygen or halogen, it missed the measured shifts by 0.3 eV on average, usually too high, and by about 0.9 in diamond, AlN and ZnS, while in ionic oxides most shifts were about 1 eV too high."}, "notes": ["The hole leaves the supercell charged. The screening part includes a correction of +0.13 eV for its periodic images, with the electrons' permittivity of 14.0 that our DFT code gives in r²SCAN.", "Counted from the valence band's top, as the known error's measurements of such crystals are too, a shift tells as much of that top as of the atom's charge. Counted from the Fermi level, as most spectra are, the line would lie higher by up to that top's real distance from the conduction band. The top is r²SCAN's, whose error differs between kinds of state, so a small shift between two crystals with unlike tops may be the functional's.", "If the valence band's top is mainly of the p states of Bi, spin–orbit coupling would raise it, and the shift with it, by tenths of an eV.", "The sites of As are numbered as the structure lists them, and a value without a site is the mean over its atoms.", "A positive shift is a higher binding energy than the reference's. The initial-state part is from the level's depth in the ground state, and the screening part is positive where the hole is screened less well than in the reference. Satellites, vibrations and surfaces are left out.", "The level's depth is from the crystal's own cell, and the screening part from two runs of the supercell with the same settings, with the hole and without. There the hole's atom is a species of its own, and the others may have softer PAW files.", "The reference was calculated at its measured structure.", "The remaining notes are on the crystal's structure and ground state.", "Without spin–orbit coupling, the gap in r²SCAN of a compound of Pb, Bi or Po can be far wider than the real one, as it is in PbTe and Bi₂Te₃.", "With spin–orbit coupling a gap in r²SCAN is usually too narrow, so it needn't be nearer the real one than the gap without."], "caution": "Some of these results are doubtful; see the notes after them.", "values": {"binding_energy_from_the_valence_band_top_eV": 40.76, "binding_energy_shift_eV": -0.94, "initial_state_part_eV": -1.16, "screening_part_eV": 0.22, "binding_energy_from_the_valence_band_top_by_site_eV": {"As1": 40.84, "As2": 40.74}, "binding_energy_shift_by_site_eV": {"As1": -0.87, "As2": -0.96}, "initial_state_part_by_site_eV": {"As1": -1.08, "As2": -1.17}, "screening_part_by_site_eV": {"As1": 0.22, "As2": 0.22}, "counted_from": "the valence band's top", "reference_counted_from": "the Fermi level"}, "structure": {"cell": {"a": 11.507}, "sites": [["Ga", "16e", 0.1312, 0.1312, 0.1312], ["Ga", "16e", 0.6246, 0.6246, 0.6246], ["Bi", "4a", 0, 0, 0], ["As", "4b", 0.5, 0.5, 0.5], ["As", "24g", 0.0001, 0.25, 0.25]], "relaxed_in": "r²SCAN", "starting_structure": "an ordered model of a disordered alloy, made by putting other elements into a structure from the Materials Project or the Crystallography Open Database and relaxing it with the learned potential PET-OMat"}, "ground_state": {"method": "r²SCAN", "program": "our DFT code", "energy_above_hull_meV_per_atom": 37, "magnetic_order": "none"}, "notes_on_the_results": {"notes": ["In the supercell of the reference, arsenic, the hole raises the Fermi level by 0.2 eV, so these energies may all be too low by up to that much."]}, "run_times": {"this_property": ["Our DFT code, r²SCAN DFPT permittivity and Born charges with their ground state (16 atoms, 5×5×5 k-mesh, 7×7×7 k-mesh for the density and further k-points of its own for the field's response): 82 s on 16 vCPUs (AMD EPYC).", "pydefect, image-charge correction: 1 s on 4 vCPUs (Intel Xeon).", "Its runs, timed or not, include those on its reference."]}}